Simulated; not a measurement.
{"subject": "2H-WSe₂ with Cl on 1.56% of the Se sites (5.0×10²⁰ cm⁻³)", "series": ["Dopants on 1.56% of the Se sites of 2H-WSe₂ (5.0×10²⁰ cm⁻³)", "Cl on Se in 2H-WSe₂"], "host": {"name": "2H-WSe₂", "space_group": "P6_3/mmc", "conventional_vectors_ang": {"a": [3.3, 0.0, 0.0], "b": [-1.65, 2.858, 0.0], "c": [0.0, 0.0, 13.151]}, "about": "Its lattice was relaxed beforehand in our DFT code, with r²SCAN+rVV10. It's the bulk layered crystal, and not a monolayer. Where the cell has several layers, only one holds a dopant.", "conduction_edge_at": "0.54 of the way from Γ to K", "valence_edge_at": "Γ"}, "cell": {"about": "One neutral dopant in a periodic cell with the undoped lattice, so the dopants form an ordered array, all of them substitutional, with no pairs, clusters or compensating defects. It doesn't show whether so much can be dissolved, or how much of it would be active in a real sample. In particular, one neutral dopant can't form a negative DX centre by taking another's electron.", "formula": "W32Se63Cl", "nearest_dopants_apart_ang": 13.2, "vectors_ang": [[0.0, 0.0, 13.151], [13.2, 0.0, 0.0], [6.6, 11.432, 0.0]]}, "structure": {"method": "r²SCAN+rVV10 in VASP 6.6.1 (our patched build), on a k-mesh of 3×3×3, through Γ, with our own optimiser. PBEsol first relaxed 6 starts with no symmetry in a cell of 72 atoms: the dopant on its site, with its neighbours moved out or in, with a bond broken in either of two ways, and shaken. r²SCAN+rVV10 then relaxed the lowest few there, each with the symmetry that it nearly had, and the best once more with no symmetry and a bond stretched. The lowest, and up to three others that might be lower at this concentration, were then relaxed in this cell. A form with less symmetry is taken only if it's lower by about 0.03 eV. In r²SCAN+rVV10, a dopant whose valence differs from the replaced atom's began with a moment, and unless one is given lost it, or was lower without it. A hybrid's own relaxation, which wasn't run, might trap a carrier that this leaves free.", "site": "Se site, beside 3 W", "point_group": "3m", "keeps_the_site's_symmetry": true, "dopant's_move_ang": 0.08, "bonds_ang": ["W 2.500", "W 2.500", "W 2.500"], "the_replaced_atom's_bonds_ang": ["W 2.533", "W 2.533", "W 2.533"], "atoms_near_the_dopant_ang": ["Cl 0.000 0.000 0.000", "W -1.667 -0.962 1.596", "W 0.000 1.924 1.596", "W 1.667 -0.962 1.596", "Se 0.000 0.000 3.251", "Se 1.645 2.853 -0.092", "Se -1.648 -2.852 -0.092", "Se 3.294 -0.002 -0.092", "Se 1.648 -2.852 -0.092", "Se -3.294 -0.002 -0.092", "Se -1.645 2.854 -0.092", "Se -1.648 -0.951 -3.318", "Se 0.000 1.902 -3.318", "Se 1.648 -0.951 -3.318", "W 3.282 1.895 1.586", "W -3.282 1.895 1.586", "W 0.000 -3.790 1.586"]}, "lattice_strain": {"method": "r²SCAN+rVV10 in VASP 6.6.1 (our patched build): the doped cell's stress, less the undoped cell's and corrected for the plane waves' cutoff and the forces left on its atoms, over the host's stiffness. This is the strain that would free the cell, to first order, averaged over the dopant's orientations. It includes the free carriers' own effect. The bands below are at the undoped lattice, and the gap's further change is the undoped host's under this strain, in r²SCAN+rVV10.", "known_error": "Against measured lattices, for 17 dopants in Si, Ge, diamond, GaAs, GaSb and two oxides, the median error in the strain over the dopants' density was 0.25 Å³, or 9%, with every sign right, which passed our check. In those oxides, Nb's in SrTiO₃ was 1% too large, and Sn's in In₂O₃ 37% too small. It has no layered host.", "mean_linear_strain_percent": -0.12, "by_axis_percent": {"across c": -0.123, "along c": -0.114}, "linear_strain_over_the_dopants'_density_ang3": -2.38, "gap's_further_change_eV": -0.004}, "bands": {"method": "Each method is a self-consistent run in VASP 6.6.1 (our patched build) on the structure above, with a Gaussian smearing of 0.08 eV and no spin–orbit coupling. Our own script unfolds its orbitals by projecting them on the host's Bloch states. A doped cell's band edge is where most of the weight of the host's edge state has gone, so the dopant's own states may lie in the gap beyond it. Where the dopant splits degenerate states, an edge or valley is the mean of those that fold onto one k-point of the cell. Changes are from the same cell with no dopant, and an edge's own shift is against the mean potential at the cores of the host's atoms beyond the dopant's neighbours. A share on an atom is that of the weight within all the atoms' spheres. Carriers count as free where over half of their orbital (or 35%, if that gives a whole number of them) lies on the host's few states nearest the edge, or nearly all on its nearest dozen, and the edge itself holds some. Two filled orbitals that share one such state evenly count as one. The plane waves reach 330 eV, with the PAW files Cl_GW, Se_GW and W_sv. The undoped host's Fermi surface for that many carriers comes from fine k-meshes of its primitive cell, in the same method, at 0 K, and gives the rigid bands' values. The unfolded band's shift and slope at one pair of k-points then give the values with the dopant, and those with the same carriers in a uniform background in its place. Those points lie away from the array's Bragg planes, on HSE06's surface for the nearest of 0.5, 1, 2 or 3 carriers in the cell. An ordered array also slows an orbital just by mixing in the host's states that it folds nearby, as a random alloy wouldn't. So the slope is divided by that which the same mixture of up to 14 of the nearest would have in the rigid bands. The Fermi level and the edges keep the array's repulsion between those states, except among nearly level ones, whose mean is taken. The optical mass is ne²/ε₀ωp², with ωp unscreened, so a measured plasma edge lies lower by about √ε∞. It has no enhancement by phonons. None of these functionals has the carriers' dynamical screening, which narrows a real doped crystal's gap, and only the hybrid has part of their exchange. The array folds host states near the conduction edge onto each other, and the dopant's self-consistent potential mixes them. The scattering potential is the root-mean-square matrix element between those that first become nearly level, about 0.02 eV from the edge and 1.10 Å⁻¹ apart, times the cell's volume. Where a second band is nearly level at the same wavevector, the mean includes the element with it too, which may be zero by symmetry. In the Born approximation the rate of scattering between them goes as its square. It isn't a mobility, and says nothing of scattering between other states. It's left out where the dopant mixes them strongly with further levels.", "known_error": "The masses missed our check against measured plasma energies: for 10 pairs of host and dopant, HSE06's median error was 32%, and the meta-GGAs' 19 to 34%. In HSE06, Mo in In₂O₃ got no mass, and counts as a miss. P in Ge was within 1%, Sn in In₂O₃ about 10% too light, C in GaAs 45% too heavy, and Nb in SrTiO₃ 65% too light. Two labs' masses for Al in ZnO themselves differ by a factor of 1.8. The rise of the absorption edge, or of the Fermi level over the valence edge, missed our check: for 10 donors in oxides and GaN, HSE06's was always above the measured one, by a median of 0.24 eV, or 82%, and the meta-GGAs' by 0.23 to 0.29 eV. It had the right order in 39 of the 41 pairs of one lab's samples that differ by over 0.05 eV. The gap's narrowing by carriers missed our check: for Si in β-Ga₂O₃ and Zn in GaAs, HSE06 gave only about 12% of that inferred from measurements, and the meta-GGAs about 5%. Which of a dopant's carriers are bound, and its own levels, weren't checked against measurements, and one dopant in a cell can't be a mixture of charge states. Mo on 6.25% of In₂O₃'s In sites has no free electrons here in HSE06, though measured Mo-doped films have 2 to 5×10²⁰ cm⁻³. In our tests on F in ZnO and Al in Si, a cutoff of 620 eV with finer grids moved the meta-GGAs' change of gap, Fermi level and mass by at most 1%. For Al in 54 atoms of Si, a finer k-mesh moved HSE06's by 3%, 1% and under 1%. The array's shape matters. For 147 dopants in two shapes of cell, scaled to one concentration, r²SCAN's change of gap differed by a median of 0.012 eV (28% of it), and for one in ten by over 0.04 eV, or more than its own size. Between two shapes of cell, for 120 donors and acceptors in r²SCAN, the dopant's effect on the Fermi level differed by a median of 0.006 eV (2% of its depth), and for one in ten by over 0.04 eV (9%). Its effect on the mass differed by under 4% of the mass for nine in ten. ", "r²SCAN, a meta-GGA": {"k_mesh": "4×4×4, shifted off Γ", "spin": "It was started with a moment, and lost it.", "outcome": "Each dopant gives 1 free electron to the host's conduction band, or 5.0×10²⁰ cm⁻³.", "undoped_gap_eV": 1.136, "gap_change_eV": -0.035, "conduction_edge": {"shift_eV": -0.056, "weight_kept_percent": 93, "on_the_dopant_percent": 2.1, "split_between": [{"shift_eV": -0.071, "weight_percent": 67}, {"shift_eV": -0.018, "weight_percent": 27}]}, "valence_edge": {"shift_eV": -0.022, "weight_kept_percent": 99, "on_the_dopant_percent": 0.1}, "next_valleys": [{"band": "conduction", "at": "0.25 of the way from K to H", "from_the_edge_when_undoped_eV": 0.255, "change_eV": 0.046}, {"band": "valence", "at": "K", "from_the_edge_when_undoped_eV": 0.225, "change_eV": -0.006}], "free_electrons": {"with_the_dopant": {"optical_mass_in_electron_masses": 0.598, "unscreened_plasma_energy_eV": 1.08}, "undoped_in_a_uniform_background": {"gap_change_eV": -0.002, "fermi_level_above_the_conduction_edge_eV": 0.133, "optical_mass_in_electron_masses": 0.559, "unscreened_plasma_energy_eV": 1.11}, "undoped_with_rigid_bands": {"fermi_level_above_the_conduction_edge_eV": 0.132, "optical_mass_in_electron_masses": 0.561, "optical_mass_by_axis": {"across c": 0.581, "along c": 0.524}, "unscreened_plasma_energy_eV": 1.11, "states_at_the_fermi_level_per_eV_cm3": 6e+21}, "rigid_bands'_change_with_spin_orbit_coupling": {"fermi_level's_depth_eV": -0.003, "optical_mass_percent": 2}}, "band_at_the_fermi_surface": {"slope_over_the_undoped_band's": 0.94, "with_only_the_seven_nearest_put_down_to_the_array": 0.9, "with_the_array's_own_slowing": 0.88, "weight_kept_percent": 75, "on_the_dopant_percent": 2.6, "mostly_in_its_shell": "p", "on_the_replaced_atom_when_undoped_percent": 0.4}, "scattering_potential_for_electrons_eV_ang3": 36.0, "notes": ["It's given no Fermi level with the dopant, since in such layered cells the sampled k-points often disagree with the cell's own k-mesh. Its mass rests on the same points, and so is uncertain.", "It may also have a state with a moment, as another method does. Their energies weren't compared."]}, "TASK, a meta-GGA made for band gaps": {"k_mesh": "4×4×4, shifted off Γ", "spin": "It was started with a moment, and the array's moments are all parallel. An edge's level is the two spins' mean.", "outcome": "The dopant mixes so strongly with the host's conduction band that its electrons are neither clearly free nor clearly bound, so they are given no number, Fermi level or mass.", "moment_bohr_magnetons": {"cell": 0.7, "in_the_dopant's_sphere": 0.02, "in_its_neighbours'": 0.51}, "undoped_gap_eV": 1.395, "gap_change_eV": -0.032, "conduction_edge": {"shift_eV": -0.054, "weight_kept_percent": 86, "on_the_dopant_percent": 1.9, "split_in_the_majority_spin_between": [{"shift_eV": -0.16, "weight_percent": 24}, {"shift_eV": -0.048, "weight_percent": 56}], "minority_spin_over_majority_eV": 0.047}, "valence_edge": {"shift_eV": -0.023, "weight_kept_percent": 99, "on_the_dopant_percent": 0.2, "minority_spin_over_majority_eV": 0.021}, "next_valleys": [{"band": "conduction", "at": "0.25 of the way from K to H", "from_the_edge_when_undoped_eV": 0.096, "change_eV": 0.064}, {"band": "valence", "at": "K", "from_the_edge_when_undoped_eV": 0.222, "change_eV": -0.007}]}, "LAK, a meta-GGA made for gaps and bonding": {"k_mesh": "4×4×4, shifted off Γ", "spin": "It was started with a moment, and the array's moments are all parallel. An edge's level is the two spins' mean.", "outcome": "Each dopant gives 1 free electron to the host's conduction band, or 5.0×10²⁰ cm⁻³.", "moment_bohr_magnetons": {"in_the_dopant's_sphere": 0.01, "in_its_neighbours'": 0.28}, "undoped_gap_eV": 1.201, "gap_change_eV": -0.034, "conduction_edge": {"shift_eV": -0.057, "weight_kept_percent": 90, "on_the_dopant_percent": 1.9, "split_in_the_majority_spin_between": [{"shift_eV": -0.104, "weight_percent": 48}, {"shift_eV": -0.034, "weight_percent": 41}], "minority_spin_over_majority_eV": 0.029}, "valence_edge": {"shift_eV": -0.023, "weight_kept_percent": 99, "on_the_dopant_percent": 0.2, "minority_spin_over_majority_eV": 0.013}, "next_valleys": [{"band": "conduction", "at": "0.25 of the way from K to H", "from_the_edge_when_undoped_eV": 0.263, "change_eV": 0.048}, {"band": "valence", "at": "K", "from_the_edge_when_undoped_eV": 0.223, "change_eV": -0.006}], "free_electrons": {"with_the_dopant": {"optical_mass_in_electron_masses": 0.613, "unscreened_plasma_energy_eV": 1.07}, "undoped_in_a_uniform_background": {"gap_change_eV": 0.001, "fermi_level_above_the_conduction_edge_eV": 0.134, "optical_mass_in_electron_masses": 0.554, "unscreened_plasma_energy_eV": 1.12}, "undoped_with_rigid_bands": {"fermi_level_above_the_conduction_edge_eV": 0.133, "optical_mass_in_electron_masses": 0.555, "optical_mass_by_axis": {"across c": 0.576, "along c": 0.519}, "unscreened_plasma_energy_eV": 1.12, "states_at_the_fermi_level_per_eV_cm3": 6e+21}}, "band_at_the_fermi_surface": {"slope_over_the_undoped_band's": 0.93, "with_only_the_seven_nearest_put_down_to_the_array": 0.89, "with_the_array's_own_slowing": 0.86, "weight_kept_percent": 71, "on_the_dopant_percent": 2.5, "mostly_in_its_shell": "p", "on_the_replaced_atom_when_undoped_percent": 0.4}, "scattering_potential_for_electrons_eV_ang3": 42.0, "notes": ["It's given no Fermi level with the dopant, since in such layered cells the sampled k-points often disagree with the cell's own k-mesh. Its mass rests on the same points, and so is uncertain.", "The mass with the dopant is rough, and may change much with the cell, since the band keeps only 53% of its weight at the sampled k-points."]}, "no_result": {"HSE06": "It wasn't run in this cell."}}, "run_times": ["PBEsol relaxation of a doped cell in VASP, 6 runs (72 atoms): 397 to 1,282 s each on 8 vCPUs (AMD EPYC, Intel Xeon).", "r²SCAN+rVV10 relaxation of a doped cell in VASP, 5 runs (72 to 96 atoms): 1,080 to 9,904 s each on 32 vCPUs (AMD EPYC, Intel Xeon).", "r²SCAN bands of the doped cell in VASP, 2 runs (96 atoms): 1,365 to 2,786 s each on 32 vCPUs (AMD EPYC).", "r²SCAN+rVV10 stress of the doped cell in VASP (96 atoms): 3,435 s on 32 vCPUs (Intel Xeon).", "r²SCAN+rVV10 stress of the undoped cell in VASP (96 atoms): 1,237 s on 32 vCPUs (AMD EPYC).", "r²SCAN bands of the undoped cell in VASP (96 atoms): 877 s on 32 vCPUs (AMD EPYC).", "r²SCAN bands of the undoped cell with carriers in a uniform background in VASP (96 atoms): 1,574 s on 32 vCPUs (AMD EPYC).", "TASK bands of the doped cell in VASP (96 atoms): 4,313 s on 32 vCPUs (AMD EPYC).", "TASK bands of the undoped cell in VASP (96 atoms): 1,241 s on 32 vCPUs (AMD EPYC).", "TASK bands of the undoped cell with carriers in a uniform background in VASP (96 atoms): 1,488 s on 32 vCPUs (AMD EPYC).", "LAK bands of the doped cell in VASP (96 atoms): 2,736 s on 32 vCPUs (AMD EPYC).", "LAK bands of the undoped cell in VASP (96 atoms): 1,282 s on 32 vCPUs (AMD EPYC).", "LAK bands of the undoped cell with carriers in a uniform background in VASP (96 atoms): 1,592 s on 32 vCPUs (AMD EPYC)."]}